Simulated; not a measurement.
{"series": "Capture at the levels of In_Si–v_Si in silicon", "what_changes": "the charge", "about": "These values are gathered from the members' own records, and the series may have further members that aren't given here. A pair of members is compared in the methods that have both. The methods disagree on it if two put it in opposite orders, each by more than any stated margin, and it's otherwise too close to tell if one is within that margin. Signs are counted likewise. A percentage is null where the mean size is within the margin. Agreement between methods doesn't show that they're right.", "quantities": [{"quantity": "the level above the valence band, in eV", "methods_and_checks": ["DFT, in supercells of 120 to 224 sites, with the screened hybrid HSE06, r²SCAN with 1/ε∞ of exact exchange (DD-r²SCAN), the middle-range hybrid HISS and plain r²SCAN. Each has its own band edges and its own curves, along the line between the two charges' minima. A small v is a vacancy. HSE06's levels passed their lab check, missing 55 measured ones, mostly in Si, Ge and GaN, by 0.13 eV on average (10% of the gap), while HISS's and r²SCAN's failed it. HSE06's differences within a host missed by 0.14 eV, nearly their own mean size, its only three in oxides were about 0.4 eV too shallow, and no gate oxide or silicon nitride was checked."], "members": [{"member": "(+1/0)", "note": "Its own record has further notes. In In_Si–v_Si(+1), In has left its site. In In_Si–v_Si(0), In has left its site.", "HSE06": 0.36, "DD-r²SCAN": 0.34, "HISS": 0.48, "r²SCAN": 0.18}, {"member": "(0/-1)", "note": "Its own record has further notes. In In_Si–v_Si(0), In has left its site. In In_Si–v_Si(-1), In has left its site.", "HSE06": 0.59, "DD-r²SCAN": 0.57, "HISS": 0.69, "r²SCAN": 0.47}, {"member": "(-1/-2)", "note": "Its own record has further notes. In In_Si–v_Si(-1), In has left its site. In In_Si–v_Si(-2), In has left its site. It's outside the gap in r²SCAN.", "HSE06": 1.12, "DD-r²SCAN": 1.12, "HISS": 1.36, "r²SCAN": 0.89}], "agreement": {"margin": 0.03, "all methods": {"on_each_member's_sign": {"agree": 3, "disagree": 0}, "on_each_pair's_order": {"agree": 3, "disagree": 0}}, "DD-r²SCAN against HSE06": {"on_each_member's_sign": {"agree": 3, "disagree": 0}, "on_each_pair's_order": {"agree": 3, "disagree": 0}, "mean_difference": -0.0133, "mean_absolute_difference_as_percent_of_the_mean_size": 1.9, "mean_absolute_difference_in_changes_between_members_as_percent_of_their_mean_size": 2.6}, "HISS against HSE06": {"on_each_member's_sign": {"agree": 3, "disagree": 0}, "on_each_pair's_order": {"agree": 3, "disagree": 0}, "mean_difference": 0.153, "mean_absolute_difference_as_percent_of_the_mean_size": 22.2, "mean_absolute_difference_in_changes_between_members_as_percent_of_their_mean_size": 18.4}, "r²SCAN against HSE06": {"on_each_member's_sign": {"agree": 3, "disagree": 0}, "on_each_pair's_order": {"agree": 3, "disagree": 0}, "mean_difference": -0.177, "mean_absolute_difference_as_percent_of_the_mean_size": 25.6, "mean_absolute_difference_in_changes_between_members_as_percent_of_their_mean_size": 14.5}}}, {"quantity": "the mean of the two charges' relaxation energies, in eV", "methods_and_checks": ["DFT, in supercells of 120 to 224 sites, with the screened hybrid HSE06, r²SCAN with 1/ε∞ of exact exchange (DD-r²SCAN), the middle-range hybrid HISS and plain r²SCAN. Each has its own band edges and its own curves, along the line between the two charges' minima. A small v is a vacancy. These missed their lab check: 20 in HSE06, mostly in GaN, were too large by 0.17 eV on average (53% of their mean), as an offset and not a factor, though changes within a host were good to 28%."], "members": [{"member": "(+1/0)", "note": "Its own record has further notes. In In_Si–v_Si(+1), In has left its site. In In_Si–v_Si(0), In has left its site.", "HSE06": 0.04, "DD-r²SCAN": 0.03, "HISS": 0.05, "r²SCAN": 0.02}, {"member": "(0/-1)", "note": "Its own record has further notes. In In_Si–v_Si(0), In has left its site. In In_Si–v_Si(-1), In has left its site.", "HSE06": 0.03, "DD-r²SCAN": 0.03, "HISS": 0.05, "r²SCAN": 0.02}, {"member": "(-1/-2)", "note": "Its own record has further notes. In In_Si–v_Si(-1), In has left its site. In In_Si–v_Si(-2), In has left its site.", "HSE06": 0.04, "DD-r²SCAN": 0.04, "HISS": 0.07, "r²SCAN": 0.02}], "agreement": {"margin": 0.03, "all methods": {"on_each_member's_sign": {"agree": 0, "disagree": 0, "too_close_to_tell": 3}, "on_each_pair's_order": {"agree": 0, "disagree": 0, "too_close_to_tell": 3}}, "DD-r²SCAN against HSE06": {"on_each_member's_sign": {"disagree": 0, "too_close_to_tell": 2}, "on_each_pair's_order": {"agree": 0, "disagree": 0, "too_close_to_tell": 3}, "mean_difference": -0.00333, "mean_absolute_difference_as_percent_of_the_mean_size": 9.1, "mean_absolute_difference_in_changes_between_members_as_percent_of_their_mean_size": null}, "HISS against HSE06": {"on_each_member's_sign": {"agree": 2, "disagree": 0}, "on_each_pair's_order": {"agree": 0, "disagree": 0, "too_close_to_tell": 3}, "mean_difference": 0.02, "mean_absolute_difference_as_percent_of_the_mean_size": 54.5, "mean_absolute_difference_in_changes_between_members_as_percent_of_their_mean_size": null}, "r²SCAN against HSE06": {"on_each_member's_sign": {"agree": 0, "disagree": 0, "too_close_to_tell": 3}, "on_each_pair's_order": {"agree": 0, "disagree": 0, "too_close_to_tell": 3}, "mean_difference": -0.0167, "mean_absolute_difference_as_percent_of_the_mean_size": 45.5, "mean_absolute_difference_in_changes_between_members_as_percent_of_their_mean_size": null}}}, {"quantity": "the classical barrier to capturing an electron, in eV, where the level is in the gap and the curves give one under 2.5", "methods_and_checks": ["DFT, in supercells of 120 to 224 sites, with the screened hybrid HSE06, r²SCAN with 1/ε∞ of exact exchange (DD-r²SCAN), the middle-range hybrid HISS and plain r²SCAN. Each has its own band edges and its own curves, along the line between the two charges' minima. A small v is a vacancy. These missed their lab check: half of 16 in HSE06 were 0.12 to 2.3 eV where the measured activation energy is under 0.09, so a high one doesn't show that the real capture is slow."], "members": [{"member": "(+1/0)", "note": "Its own record has further notes. In In_Si–v_Si(+1), In has left its site. In In_Si–v_Si(0), In has left its site. HSE06's is over 2.5."}, {"member": "(0/-1)", "note": "Its own record has further notes. In In_Si–v_Si(0), In has left its site. In In_Si–v_Si(-1), In has left its site."}, {"member": "(-1/-2)", "note": "Its own record has further notes. In In_Si–v_Si(-1), In has left its site. In In_Si–v_Si(-2), In has left its site.", "HSE06": 0.0, "DD-r²SCAN": 0.0, "HISS": 0.0}]}]}